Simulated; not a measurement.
{"formula": "Pb2CdUO6", "space_group": "P2_1/c", "property": "band gap", "method": {"name": "HSE06, without phonons or spin–orbit coupling, but for the values that name the coupling", "program": "dft", "known_error": "In our three tests on gaps that end in an empty f level, HSE06 without spin–orbit coupling lay 0 to 1.1 eV above the measured optical gap."}, "notes": ["The change that spin–orbit coupling makes to the gap is from HSE06 made self-consistent with it.", "Coordinates of k are in the reciprocal axes of the conventional cell."], "values": {"band_gap_eV": 3.25, "gap_type": "direct", "valence_top_at": "Γ", "conduction_bottom_at": "Γ", "least_direct_gap_eV": 3.25, "band_gap_with_spin_orbit_eV": 2.99, "gap_type_with_spin_orbit": "indirect", "least_direct_gap_with_spin_orbit_eV": 3.02}, "structure": {"cell": {"a": 5.884, "b": 6.1, "c": 10.408, "beta": 124.46}, "sites": [["Pb", "4e", 0.2453, 0.0462, 0.7341], ["Cd", "2a", 0, 0, 0], ["U", "2d", 0.5, 0, 0.5], ["O", "4e", 0.1672, 0.1742, 0.4751], ["O", "4e", 0.2774, 0.7255, 0.4518], ["O", "4e", 0.3497, 0.0415, 0.2577]], "relaxed_in": "r²SCAN", "starting_structure": "a calculated one from the Materials Project"}, "ground_state": {"method": "r²SCAN", "program": "dft", "energy_above_hull_meV_per_atom": 20, "band_gap_eV": 1.91, "band_gap_with_spin_orbit_eV": 1.69, "magnetic_order": "none"}, "notes_on_the_results": {"notes": ["The conduction bands are as low at a point near k = (0, 0.27, 0), to within 0.01 eV."]}, "run_times": {"this_property": ["HSE06 single point with band energies, 2 runs (20 atoms): 68 s (12 k-points, bands at 3 k-points) and 4.4 min (36 k-points, bands at 9 k-points) on 16 vCPUs (AMD EPYC).", "HSE06+SOC single point with band energies (20 atoms, 12 k-points, bands at 3 k-points): 4.6 min on 32 vCPUs (AMD EPYC).", "Together these used 3.9 vCPU-hours."]}}